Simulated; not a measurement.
{"fragment": "SiH2I2", "formula": "SiH2I2", "covered_by": "Me-amd*, 5 in the cell, or 3.2 a nm²", "abbreviations": {"Me-amd": "N,N'-dimethylacetamidinate, C4H9N2"}, "face": "CoSi(100)", "about": "Part of a network of reactions for the thermal atomic layer deposition of CoSi on itself. The slab was cut from the crystal at rev-vdW-DF2's lattice (a = 4.419 Å), and is 7.5 Å thick, with its lowest 50% of atoms held and Co and Si outermost. In rev-vdW-DF2 it had the lowest surface energy, by only 1 to 3%, of 29 endings of 6 low-index faces that aren't polar, each in its smallest cell, at chemical potentials midway between those of the film's equilibria with its two neighbouring solids. In rev-vdW-DF2's tests of this slab with Cl, CO and an adatom, a finer k-mesh than the energies' moved an energy of adsorption by up to 0.008 eV (0.5%), a wider cell (where the site was the same) by 0.005 eV (0.3%), and more held layers by 0.01 eV (0.7%), where the percentages are of those energies' mean size. The clean slab has no moment in rev-vdW-DF2, but r²SCAN+rVV10 has a magnetic state that is 20 meV an atom lower, which isn't used.", "method": "Plane-wave PAW DFT in our DFT code. rev-vdW-DF2 made the structures and vibrations, from starts that learned potentials proposed, and r²SCAN+rVV10, optB88-vdW and RPBE are single points on those structures. optB88-vdW is close kin to rev-vdW-DF2, so their agreement shows little. RPBE has no dispersion, so it binds large fragments too weakly, to the slab and to each other. A star marks what is adsorbed. Energies are electronic, with no zero-point energy unless they say so. PET-MAD ran with D3 dispersion. The slab is Co64Si64, with its lowest 64 atoms held, in a cell of 1.56 nm² by 27.5 Å, with a dipole correction. Its k-mesh is 2×2 shifted for structures and 2×2 shifted for energies, which are extrapolated from a Gaussian smearing of 0.2 eV. Each energy had a search for lower electronic states. rev-vdW-DF2's also tested for a magnet, and the other methods have spin only where it found one. In a bond or a structure the slab's atoms are marked (s) and the layer's (l), and z is from the slab's highest atom under the layer alone. Atoms count as bonded within 1.22 times the sum of their covalent radii plus 0.1 Å, and hollows of different stacking aren't told apart. Wavenumbers are with the slab held still, so by the reduced mass the stretch of a bond to one of its atoms is too low, by up to about half where that atom is much the lighter. The layer is held still too, so the stretch of a heavy atom's bond to one of its light atoms can be several times too low. The layer's copies are spectators, and whatever the equation names is added to them. Every structure has that same count, which stay whole on the slab but are arranged anew, and its energy is taken against the layer alone, as its own search arranged it, which needn't be the lowest way. What is added can squeeze the spectators into the rest of a small cell, which can cost more than on a wide face at this coverage. Only a metal atom that is added, bare or in a complex, may bond to spectators, and not if one of its ligands is their like. Any other bond to one counts as another species, and so as another step. Whether such a layer would form, or last at a process's temperature, isn't tested here.", "the_layer_alone_in_rev-vdW-DF2": {"copies_by_their_bonds": {"N to 1 Co; N to 1 Si": 5}}, "known_errors": ["Against 9 binding energies of H, O and small molecules on Ru, Rh and Ir, derived from measurements, the mean absolute error was 0.33 eV (29% of the mean size) in rev-vdW-DF2, 0.49 (43%) in r²SCAN+rVV10, 0.33 (29%) in optB88-vdW and 0.29 (25%) in RPBE. In rev-vdW-DF2, all of them were too strong. RPBE's error is mostly that of NH₃ and two alkanes, which it binds too weakly or not at all. In rev-vdW-DF2, 7 differences between them of over 0.2 eV (0.61 on average) were 25% off, and 100% had the right sign. So rev-vdW-DF2 missed our pass mark (0.2 eV and 25%, with differences under 50% off and 85% right in sign). Trends between faces are barely tested. No measured case had a halogen, a precursor or a large ligand, or was on Mo or a compound.", "That check is of clean faces. Among spectators only two values were checked, water's binding among O on Ru and CO's barrier to burning among O on Rh (with 0.44 of a layer, against the measured 0.5), and the mean absolute error was 0.18 eV (20% of the mean size) in rev-vdW-DF2, 0.33 (37%) in r²SCAN+rVV10, 0.18 (21%) in optB88-vdW and 0.27 (30%) in RPBE. These are too few for a pass.", "A lower arrangement may exist. A fragment that is no step's reactant has seldom had such a start.", "Of 161 random states and tops on covered faces, a search twice as long from another seed found one lower by over 0.1 eV for 29 (18%), by 1.12 eV at most, and only a higher one for 25. It found one for 1 of the 2 that had none.", "In 14 random cases with no spin in the narrower cells, VASP's r²SCAN+rVV10 gave the saddles' heights over their two ends within 0.008 eV of this program's on average (1.0% of their mean size), and 0.04 eV at worst."], "search": "The learned potential PET-MAD relaxed 56 starts, and then 32 changes to the lowest. The starts brought the free molecule down onto the layer or into a hole in it, or took its poses from the clean face, so a lower form may lie behind a barrier. Some were set aside, as it broke up (6 starts); it bonded to a spectator (5 starts); a spectator broke up (1 start). Another learned potential relaxed the lowest again. DFT relaxed 4 of the proposed structures.", "reaction": "SiH2I2(g) → SiH2I2*", "its_energy_eV": {"covered": {"rev-vdW-DF2": -0.58, "r²SCAN+rVV10": -0.62, "optB88-vdW": -0.77, "RPBE": 0.32, "range": "1.09 eV, 190% of their mean size (0.19 eV without RPBE)", "signs": "differ, but only by RPBE's"}, "clean": {"rev-vdW-DF2": -2.5, "r²SCAN+rVV10": -2.73, "optB88-vdW": -2.39, "RPBE": -1.22}}, "rise_from_the_clean_face_eV": {"rev-vdW-DF2": 1.92, "r²SCAN+rVV10": 2.11, "optB88-vdW": 1.62, "RPBE": 1.54, "range": "0.57 eV, 32% of their mean size (0.49 eV without RPBE)", "signs": "agree"}, "in_rev-vdW-DF2": {"bonded": "it lies clear of the slab", "bonded_on_the_clean_face": "I to 1 Co; Si to 1 Co and 1 Si; H to 1 Co; I to 1 Co and 1 Si", "bonds_to_the_slab_Å": "none, and the nearest contact is 3.53 Å", "own_bonds_Å": {"I1–Si2": 2.47, "Si2–H3": 1.49, "Si2–H4": 1.49, "Si2–I5": 2.47}, "bader_charge_e": -0.01, "bader_charges_e": {"I1": -0.51, "Si2": 2.23, "H3": -0.6, "H4": -0.63, "I5": -0.5}, "work_function_eV": {"the_layer_alone": 2.56, "with_it": 2.84}, "wavenumbers_cm-1": "19 22 24 26 29 73 95 293 361 504 640 744 872 2137 2182", "to_the_nearest_spectators_Å": ["Si2–H(l) 2.97", "I1–H(l) 3.23", "I1–H(l) 3.32"], "structure_Å": "I1 0.00 0.00 6.01; Si2 0.31 -2.14 4.81; H3 0.17 -1.89 3.35; H4 -0.71 -3.08 5.35; I5 2.54 -3.11 5.26; H(l) -0.42 -4.66 3.43; H(l) 2.10 1.87 4.42; H(l) -2.33 1.71 4.38"}, "notes": ["Some of the clean face's values are from a cell of another width.", "SiH2I2* is bound differently on the clean face (I to 1 Co; Si to 1 Co and 1 Si; H to 1 Co; I to 1 Co and 1 Si), so the two faces' values are of unlike states."], "doubts": ["Some of these results are doubtful; see the notes after them."], "notes_on_the_results": {"doubts": ["On PET-MAD 12 of 56 starts of SiH2I2* broke up, so it may split where it reaches the slab, as most of those starts put it in a ready hole in the layer. Its state is only the lowest that stayed whole.", "In rev-vdW-DF2 1 of 4 starts of SiH2I2* on the clean face didn't stay as they were. The lowest of those became SiHI2* + H*, 0.06 eV below the given state, which may be short-lived.", "On PET-MAD 35 of 112 starts of SiH2I2* on the clean face broke up, so it may split as it lands. Its state is only the lowest that stayed whole."]}, "run_times": ["a search for a fragment's layers with the learned potential PET-MAD (248 atoms): 10,028 s on 16 vCPUs (AMD EPYC).", "anneals by molecular dynamics, and relaxations with a learned potential, and not DFT (203 atoms): 44 s on one shared H100.", "relaxations with a learned potential, and not DFT, 2 runs (203 to 208 atoms): 2 to 3 s each on one shared H100.", "rev-vdW-DF2 relaxation of a slab in our DFT code, 8 runs (203 to 208 atoms): 362 to 1,056 s each on 16 vCPUs (AMD EPYC, Intel Xeon).", "rev-vdW-DF2 single point on a slab in our DFT code, with a search for lower electronic states, 6 runs (203 to 208 atoms): 77 to 4,080 s each on 16 vCPUs (AMD EPYC, Intel Xeon).", "a search for a fragment's poses with the learned potential PET-MAD (133 atoms): 1,487 s on 16 vCPUs (AMD EPYC).", "a search for a fragment's poses among spectators with the learned potential PET-MAD (208 atoms): 3,007 s on 16 vCPUs (AMD EPYC).", "r²SCAN+rVV10 single point on a slab in our DFT code, with a search for lower electronic states, 4 runs (203 to 208 atoms): 268 to 1,113 s each on 16 vCPUs (AMD EPYC, Intel Xeon).", "optB88-vdW single point on a slab in our DFT code, with a search for lower electronic states, 4 runs (203 to 208 atoms): 67 to 118 s each on 16 vCPUs (AMD EPYC).", "RPBE single point on a slab in our DFT code, with a search for lower electronic states, 4 runs (203 to 208 atoms): 55 to 136 s each on 16 vCPUs (AMD EPYC, Intel Xeon).", "rev-vdW-DF2 force constants of an adsorbate by finite differences in our DFT code (208 atoms): 1,133 s on 16 vCPUs (AMD EPYC).", "rev-vdW-DF2 relaxation with a molecule's height held in our DFT code, with the learned potential PET-MAD choosing the steps, 2 runs (208 atoms): 318 to 381 s each on 16 vCPUs (AMD EPYC, Intel Xeon)."]}